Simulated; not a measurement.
{"formula": "Li2GeWO6", "space_group": "R3", "property": "spin–orbit splittings at the band edges", "method": {"name": "r²SCAN with spin–orbit coupling", "program": "dft", "known_error": "In our tests on 11 semiconductors with no atom heavier than tellurium, r²SCAN's split-off energies were typically 5% under the measured ones (in Carrier and Wei, arXiv:cond-mat/0403409), while its gaps are usually too narrow, and its spin splittings have had only one test against measurement (Sakano et al., arXiv:1205.3005)."}, "notes": ["The bands, and so the gap, were made self-consistent with spin–orbit coupling, with no atom moved.", "Coordinates of k are in the reciprocal axes of the conventional cell.", "The remaining notes are on the crystal's structure and ground state.", "In a wide-gap oxide of Ti, V, Nb, Ta, Mo or W, the gap in r²SCAN is typically 0 to 15% below the measured edge of absorption, by our tests."], "structure": {"cell": {"a": 5.018, "c": 14.107}, "sites": [["Li", "3a", 0, 0, 0], ["Li", "3a", 0, 0, 0.2817], ["Ge", "3a", 0, 0, 0.4975], ["W", "3a", 0, 0, 0.7958], ["O", "9b", 0.0171, 0.6381, 0.0713], ["O", "9b", 0.0495, 0.3461, 0.5557]], "relaxed_in": "r²SCAN", "starting_structure": "a calculated one from the Open Quantum Materials Database"}, "values": {"r²SCAN_gap_without_the_coupling_eV": 3.29, "r²SCAN_gap_with_the_coupling_eV": 3.23, "valence_top_at": "near k = (0, 0, 0.88)", "conduction_bottom_at": "near k = (0.02, 0, 1.49)", "valence_spin_splitting_meV": 22, "conduction_spin_splitting_meV": 9, "conduction_spin_splitting_coefficient_α_eV_Å": 0.19}, "ground_state": {"method": "r²SCAN", "program": "dft", "energy_above_hull_meV_per_atom": 75, "magnetic_order": "none"}, "notes_on_the_results": {"notes": ["Without the coupling, neither edge is a threefold level that lies clear of the other bands, so no split-off energy is given.", "Spins at the valence edge: the band's two branches lie 22 meV apart, with their spins along [0 0 1]. The edge is a valley away from the k-points at which time reversal makes them meet, so it has no linear coefficient. Of such points the band comes nearest to the edge at the zone-boundary point k = (0, 0, 1.5), 29 meV lower, near which its branches part by 2αk, with α of 0.10 eV Å along [0 0 1] and next to nothing across it.", "Spins at the conduction edge: the band's two branches lie 9.4 meV apart. The edge lies 0.024 Å⁻¹ from the zone-boundary point k = (0, 0, 1.5), where time reversal makes them meet, and 1.6 meV lower than the band there. Near that point they part by 2αk, with a linear coefficient α of 0.19 eV Å across [0 0 1] and next to nothing along it. The spins mix Rashba's pattern with a radial one. Their component along any one axis makes up at most 50% of their squared length, with each direction of k weighted by its splitting squared. Rashba's pattern makes up 43% of the spins' squared length, with the same weights."]}, "run_times": {"this_property": ["r²SCAN+SOC single point with band energies (10 atoms, 98 k-points, with a search for the band edges over many further k-points): 14 s on 16 vCPUs (Intel Xeon)."]}}